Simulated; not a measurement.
{"formula": "LaCe3Ti4O12", "space_group": "Pm", "property": "relaxed structure and formation energy", "method": {"name": "r²SCAN+U (U = 1 eV on Ce and 1.4 eV on Ti)", "program": "dft", "known_error": "On oxides and halides of Ce and uranium in our tests, it missed measured formation enthalpies by 0.04 eV per atom on average."}, "notes": ["A learned potential took the relaxation's first steps, and DFT finished it. No distortion of lower symmetry was looked for, except any that an order of spins or orbitals brings, so the crystal may be unstable against one.", "The hull is built from a list of measured and predicted phases of these elements, in the same method. Most of those were relaxed by a learned potential and then loosely by DFT, which in a few left the potential's cell as it was.", "The energies of the metals with a U, and of O₂, F₂ and Cl₂, each have a shift that is fitted to measured formation enthalpies.", "A label such as Ce1 counts that element's sites, in the structure's order.", "The formation energy is relative to double hcp La, Ce's fitted energy, Ti's fitted energy and O₂'s fitted energy.", "Our list of phases has no other structure of this formula, so none was compared.", "The electrons with a U may settle in several states, and this is the lowest that a search found in this cell. The moment on Ce is the spin alone, without the orbital moment, which opposes the spin and is usually larger.", "In our tests on oxides, the gap in r²SCAN with a U missed measured ones by 0.5 eV on average, and was about as often too wide as too narrow.", "r²SCAN+U can choose the wrong magnetic order, or give one to a crystal that really has none."], "caution": "Some of these results are doubtful; see the notes after them.", "values": {"formation_energy_eV_per_atom": -3.563, "energy_above_hull_meV_per_atom": 3, "band_gap_eV": 0.72, "gap_is_direct": true, "least_direct_gap_eV": 0.72, "density_g_per_cm3": 6.26, "volume_Å3_per_atom": 12.51, "magnetic_order": "ferromagnetic", "kind_of_order_is_decided_in_this_method": false, "net_moment_μB_per_formula_unit": 7.0, "dimensions_of_bonding": 3, "is_polar": true, "nearest_neighbours_Å": {"Ti–O": 2.03, "Ce–O": 2.37, "La–O": 2.4}, "neighbours": {"La": "8 O at 2.40 to 2.74 Å [2 more O at 3.24 to 3.28 Å]", "Ce1, Ce2 and Ce3": "8 O at 2.37 to 2.75 Å [2 more O at 3.26 to 3.31 Å]", "Ti1 and Ti2": "6 O at 2.03 to 2.09 Å [TiO₆ octahedron]", "O1 and O2": "2 Ti at 2.03 to 2.04 Å (150 to 152° apart), 1 La at 2.40 to 2.54 Å and 1 Ce at 2.37 to 2.52 Å", "O3 and O4": "2 Ti at 2.03 Å (150° apart) and 2 Ce at 2.38 to 2.52 Å", "O5": "2 Ti at 2.03 and 2.09 Å (152° apart), 1 La at 2.43 Å and 2 Ce at 2.67 and 2.72 Å", "O6": "2 Ti at 2.03 and 2.09 Å (150° apart), 2 Ce at 2.41 and 2.74 Å and 1 La at 2.67 Å", "O7": "2 Ti at 2.03 and 2.09 Å (151° apart) and 3 Ce (1 at 2.42, 1 at 2.65 and 1 at 2.75 Å)", "O8": "2 Ti at 2.03 and 2.09 Å (151° apart), 2 Ce at 2.42 and 2.66 Å and 1 La at 2.74 Å"}, "shortest_distances_of_other_pairs_Å": {"Ce–Ti": 3.21, "La–Ti": 3.22, "Ce–Ce": 3.89, "La–Ce": 3.9, "Ti–Ti": 3.92}, "lowest_mixture_of_other_formulas": [{"formula": "CeTiO3", "space_group": "Pnma", "share_of_atoms": 0.75, "formation_energy_eV_per_atom": -3.563, "structure_is_from": "OQMD"}, {"formula": "LaTiO3", "space_group": "Pnma", "share_of_atoms": 0.25, "formation_energy_eV_per_atom": -3.576, "structure_is_from": "the Materials Project"}], "energy_above_that_mixture_meV_per_atom": 3}, "structure": {"cell": {"a": 5.584, "b": 7.857, "c": 5.703, "beta": 89.98}, "sites": [["La", "1a", 0.0021, 0, -0.0031], ["Ce", "1a", 0.4785, 0, 0.4958], ["Ce", "1b", 0.5028, 0.5, 0.6031], ["Ce", "1b", 0.9792, 0.5, 0.1052], ["Ti", "2c", 0.4905, 0.2508, 0.0496], ["Ti", "2c", 0.9906, 0.2504, 0.5499], ["O", "1a", 0.5778, 0, 0.0656], ["O", "1a", 0.8981, 0, 0.5635], ["O", "1b", 0.0831, 0.5, 0.5341], ["O", "1b", 0.3989, 0.5, 0.0329], ["O", "2c", 0.1964, 0.2078, 0.2498], ["O", "2c", 0.2859, 0.205, 0.7488], ["O", "2c", 0.6967, 0.2953, 0.3497], ["O", "2c", 0.7857, 0.2948, 0.8513]], "relaxed_in": "r²SCAN+U (U = 1 eV on Ce and 1.4 eV on Ti)", "before_relaxation": {"source": "a guess, made by putting other elements into another crystal's structure, and relaxing or resizing it with learned potentials", "space_group": "Pm", "cell": {"a": 5.558, "b": 7.867, "c": 5.653, "beta": 90.03}, "sites": [["La", "1a", 0, 0, 0], ["Ce", "1a", 0.4804, 0, 0.4966], ["Ce", "1b", 0.5012, 0.5, 0.6062], ["Ce", "1b", 0.9793, 0.5, 0.107], ["Ti", "2c", 0.4901, 0.2512, 0.05], ["Ti", "2c", 0.9906, 0.251, 0.5494], ["O", "1a", 0.5709, 0, 0.0654], ["O", "1a", 0.9067, 0, 0.5629], ["O", "1b", 0.0764, 0.5, 0.534], ["O", "1b", 0.4037, 0.5, 0.0329], ["O", "2c", 0.196, 0.2084, 0.2562], ["O", "2c", 0.2861, 0.2065, 0.7548], ["O", "2c", 0.695, 0.2932, 0.3443], ["O", "2c", 0.7864, 0.2934, 0.8454]]}}, "notes_on_the_results": {"notes": ["Through its 8 O, La shares faces with 2 Ti, edges with 4 Ce and 4 Ti, and corners with 6 Ce and 2 Ti. Through its 8 O, Ce1 shares faces with 2 Ti, edges with 2 La, 2 Ce and 4 Ti, and corners with 2 La, 4 Ce and 2 Ti. Through its 8 O, Ce2 shares faces with 2 Ti, edges with 4 Ce and 4 Ti, and corners with 4 La, 2 Ce and 2 Ti. Through its 8 O, Ce3 shares faces with 2 Ti, edges with 2 La, 2 Ce and 4 Ti, and corners with 6 Ce and 2 Ti. Through its 6 O, Ti1 shares faces with 2 Ce, edges with 2 La and 2 Ce, and corners with 2 Ce and 6 Ti (Ti–O–Ti 150 to 152°). Through its 6 O, Ti2 shares faces with 1 La and 1 Ce, edges with 4 Ce, and corners with 1 La, 1 Ce and 6 Ti (Ti–O–Ti 150 to 152°).", "The relaxed crystal is itself among the listed phases, one built by analogy with a form of Ca₃YTi₄O₁₂.", "The magnetic order is undecided, since the lowest states are too close to rank with confidence.", "Occupations of the f and d shells' natural orbitals, out of 1 for each spin, with U = 1 eV on Ce and 1.4 eV on Ti: Ce1, majority 0.99, 0.04 × 2, 0.03, 0.02 × 2, 0.01 and minority 0.02 × 3, 0.01 × 4; Ce2, majority 0.99, 0.04 × 2, 0.03, 0.02 × 2, 0.01 and minority 0.02 × 3, 0.01 × 4; Ce3, majority 0.99, 0.03 × 2, 0.02 × 2, 0.01 × 2 and minority 0.02 × 3, 0.01 × 4; Ti1, majority 0.90, 0.24, 0.22, 0.14, 0.12 and minority 0.22, 0.20, 0.11, 0.10, 0.08. Other sites are left out.", "The band gap is direct, at Γ. Both edges of the gap belong to the majority spin."]}, "run_times": {"relaxation_and_ground_state": ["The learned potential PET-MAD, first guess at the structure, which DFT may not use (20 atoms): 16 s on 4 vCPUs (AMD EPYC).", "r²SCAN+U single point, 5 runs (20 atoms): from 70 s (24 k-points, spin-polarised, light settings) to 10 min (36 k-points, spin-polarised) on 4 vCPUs (Intel Xeon), summing to 24 min.", "r²SCAN+U single point, 63 runs (spin-polarised): from 24 s (20 atoms, 60 k-points, light settings) to 11 min (20 atoms, 150 k-points) on 16 vCPUs, summing to 2.8 h.", "r²SCAN+U search for the lowest filling of the orbitals, 2 runs (20 atoms, 12 k-points, spin-polarised, light settings): 1.9 to 4.5 min each on 4 vCPUs (Intel Xeon).", "r²SCAN+U relaxation, 3 runs (spin-polarised): from 10 min (20 atoms, 72 k-points, 8 steps) to 40 min (40 atoms, 96 k-points, 8 steps) on 16 vCPUs (Intel Xeon), summing to 77 min.", "r²SCAN+U single point with band energies, 2 runs (20 atoms, 192 k-points, spin-polarised): 5.3 min (bands at 6 k-points) and 6.2 min (bands at 168 k-points) on 16 vCPUs (Intel Xeon).", "Together these used 70 vCPU-hours."]}}